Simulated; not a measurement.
{"formula": "Sr4YTi3O12", "space_group": "Im-3m", "property": "orbital make-up of the electronic states", "method": {"name": "r²SCAN, with Löwdin's projections of the states", "program": "our DFT code", "known_error": "In our tests on 61 crystals, our DFT code and VASP agreed within 0.05 eV on a centre and 1 point on a share nine times in ten, but another choice of orbitals often changes a share by 10 to 60% of itself, and typically moves a centre by 0.1 eV, or by 0.3 for an early metal's d and 0.7 for a metal's p."}, "notes": ["Our DFT code projects the states on free atoms' orbitals, made orthogonal by Löwdin's method, and our own script averages over energy, so counts and shares are approximate.", "A shell's centre is the mean energy of the middle 80% of its filled states, over all its element's atoms, and its marks are the means around their 10% and 90% points. Its count includes its share of the bonds, so a formally empty shell has one too.", "What a shell has below the lowest energy that is counted, as in the 2s bands of N, O and F, is left out, so its count can be short.", "Energies are from the Fermi level, and states are counted down to −12 eV. A shell may have gaps between its marks, so its centre is a mean and needn't be a level. Weight in a distant band can pull a mark far out, and the centre too.", "Densities of states are of both spins, and are converged to about 5%, except beside narrow peaks and in dips. Those at the Fermi level are averaged over about 0.1 eV, so beside a steep edge they take in its tail.", "The rest of the states lies in shells that aren't named, such as most elements' outer s, or in no orbital, as between the atoms. Most metals' empty p shells aren't projected on, so their neighbours' counts and shares take in part of that weight.", "The empty d shell of Sr is projected on for the shares, and not for the counts.", "The d shells of Sr and Y are wide enough to take in part of the neighbours' states, so their weight in the filled states and at the Fermi level can be too high.", "The remaining notes are on the crystal's structure and ground state.", "Without a U, r²SCAN can turn an insulating oxide or halide with moments into a metal.", "r²SCAN can give a metal moments that are too large, or that the real one lacks, and can choose the wrong order."], "caution": "The crystal's structure or ground state is in some doubt; see the notes after the results.", "values": {"filled_shells": {"Y 4d": {"electrons_per_atom": 1.4, "centre_eV": -2.75, "lower_mark_eV": -3.8, "upper_mark_eV": -1.2}, "Ti 3d": {"electrons_per_atom": 2.0, "centre_eV": -3.09, "lower_mark_eV": -3.8, "upper_mark_eV": -1.7}, "O 2p": {"electrons_per_atom": 5.0, "centre_eV": -1.99, "lower_mark_eV": -3.6, "upper_mark_eV": -0.5}}, "states_at_the_fermi_level_per_eV_per_atom": 0.3, "mean_states_per_eV_per_atom_in_ranges_from_the_fermi_level": {"−1.5 to 0 eV": 0.86, "−0.3 to 0 eV": 0.52, "0 to 0.3 eV": 0.17, "0 to 1.5 eV": 0.033}, "shares_at_the_fermi_level_percent": {"O 2p": 97, "Sr 4d": 2, "the rest": 1}, "states_at_the_fermi_level_per_eV_per_atom_of_its_element": {"Sr 4d": 0.027, "Y 4d": 0.003, "Ti 3d": 0.003, "O 2p": 0.48}}, "structure": {"cell": {"a": 8.044}, "sites": [["Sr", "8c", 0.25, 0.25, 0.25], ["Y", "2a", 0, 0, 0], ["Ti", "6b", 0, 0.5, 0.5], ["O", "12d", 0.25, 0, 0.5], ["O", "12e", 0.2674, 0, 0]], "relaxed_in": "r²SCAN", "starting_structure": "a calculated one from the Alexandria database"}, "ground_state": {"method": "r²SCAN", "program": "our DFT code", "energy_above_hull_meV_per_atom": 99, "magnetic_order": "ferromagnetic", "kind_of_order_is_decided_in_this_method": false}, "notes_on_the_results": {"notes": ["Within 1.5 eV of the Fermi level the density of states, per eV and atom and averaged over about 0.1 eV, is highest (1.33) at −0.90 eV. It stays above half of that from −1.33 to −0.28 eV. Within 1.5 eV of the Fermi level it is lowest (0.000) at the upper end of that range.", "The remaining notes are on the crystal's structure and ground state.", "The magnetic order is undecided, since the lowest states are too close to rank with confidence.", "The ground state's Fermi level lies about 0.2 eV below a gap of about 2.7 eV, with 1 hole between them for every 20 atoms. A functional without exact exchange, or a high symmetry, can spread out a carrier that the real crystal traps."]}, "run_times": {"this_property": ["Our DFT code, r²SCAN single point with density of states, 2 runs (20 atoms, 6×6×6 k-mesh, 12×12×12 k-mesh for the density of states, spin-polarised): 45 to 50 s each on 16 vCPUs (Intel Xeon).", "Of these, the runs added for the analysis of the shells (methods run: r²SCAN) used 13 vCPU-minutes.", "Of these, the runs added for the analysis of the Fermi level (methods run: r²SCAN) used 12 vCPU-minutes.", "A calculation may also rest on runs that weren't added for it."]}}